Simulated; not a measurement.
{"formula": "Cs4Mn3Cl10", "space_group": "I4/mmm", "property": "effective masses", "method": {"name": "r²SCAN+U+rVV10 without spin–orbit coupling or phonons, as the bare bands' conductivity masses, averaged over each edge's carriers at 300 K", "program": "The DFT code and BoltzTraP2 26.3.1"}, "notes": ["A carrier's mass is the harmonic mean over directions.", "The distance to the next band is the least at one k-point, among the states within 0.1 eV of the edge.", "The masses are averaged over magnetic domains.", "The moments are held in their order, which a real crystal may have lost at 300 K. Another order, even of nearly the same energy, can halve or double a heavy mass.", "These masses can depend strongly on the U, and with the same U two codes differed by a quarter in one of our tests. Real carriers in such a crystal may hop as small polarons, which are left out.", "The remaining notes are on the crystal's structure and ground state.", "In our tests on five chlorides and bromides, the gap in r²SCAN with a U was up to 1.5 eV too narrow.", "r²SCAN+U+rVV10 can choose the wrong magnetic order, or give one to a crystal that really has none."], "caution": "Some of these results are doubtful; see the notes after them.", "structure": {"cell": {"a": 5.099, "c": 37.121}, "sites": [["Cs", "4e", 0, 0, 0.2987], ["Cs", "4e", 0, 0, 0.4322], ["Mn", "2a", 0, 0, 0], ["Mn", "4e", 0, 0, 0.1381], ["Cl", "4c", 0, 0.5, 0], ["Cl", "4e", 0, 0, 0.0686], ["Cl", "4e", 0, 0, 0.2056], ["Cl", "8g", 0, 0.5, 0.1363]], "relaxed_in": "r²SCAN+U+rVV10 (U = 1.7 eV on Mn)", "starting_structure": "a calculated one from the Alexandria database"}, "values": {"electron_mass_mₑ": 1.2, "electron_masses_by_direction_mₑ": {"in the ab plane": 0.81, "along c": 8.9}, "electron_density_of_states_mass_mₑ": 1.6, "effective_density_of_conduction_states_at_300_K_per_cm3": 4.9e+19, "distance_to_the_next_conduction_band_of_its_spin_eV": 0.01, "hole_mass_mₑ": 5.7, "hole_masses_by_direction_mₑ": {"in the ab plane": 6.7, "along c": 4.5}, "hole_density_of_states_mass_mₑ": 4.8, "effective_density_of_valence_states_at_300_K_per_cm3": 2.7e+20, "distance_to_the_next_valence_band_of_its_spin_eV": 0.0}, "ground_state": {"method": "r²SCAN+U+rVV10", "program": "dft", "energy_above_hull_meV_per_atom": 2, "magnetic_order": "antiferromagnetic"}, "notes_on_the_results": {"notes": ["The magnetic cell is twice as large as the crystal's primitive cell. That folds the bands, so the next band can be the same one, brought from another wavevector."], "on_the_method": {"known_error": "We have no test on magnets or on bands as narrow as its holes', whose masses depend strongly on the functional and the U, and whose real carriers often hop as small polarons."}}, "run_times": {"this_property": ["r²SCAN+U+rVV10 single point with band energies, 8 runs (34 atoms, 48 k-points, spin-polarised): from 34 s (bands at 18 k-points) to 4.7 min (bands at 160 k-points) on 16 vCPUs, summing to 19 min.", "BoltzTraP2, band interpolation and Boltzmann transport (34 atoms, 36 bands, 348 irreducible k-points): 5 s on 4 vCPUs (AMD EPYC).", "Together these used 5.2 vCPU-hours."]}}